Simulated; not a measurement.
{"formula": "Yb3AgO6", "space_group": "P-1", "property": "magnetic ordering temperature, exchange couplings and magnons", "method": {"name": "r²SCAN fit to collinear orders' energies, with a classical Monte Carlo", "program": "The DFT code and UppASD 6.0.2", "known_error": "Our tests had too few crystals with such spins to give its error."}, "notes": ["These values belong to the calculated collinear order, which may well not be the real one, and another order would have others.", "The couplings are from the energies of collinear orders, with the relaxed crystal held. 27 runs were made, in cells of up to 20 atoms. The k-meshes have 72 to 162 points.", "The Curie–Weiss temperature is much rougher than an ordering temperature, and can have the wrong sign where couplings compete.", "With the same couplings, quantum spins S would have mean-field and Curie–Weiss temperatures (S + 1)/S times as large as these classical ones.", "An element's sites are numbered as they come in the structure.", "The remaining notes are on the crystal's structure and ground state.", "r²SCAN binds trivalent Yb too weakly, by about 0.6 eV for each Yb atom beyond its usual error, and divalent YbCl₂ by 0.4, in our tests against measurement. It also puts Yb's filled 4f levels too high, which narrows the gap of a compound of divalent Yb or closes it.", "The ground state's two gaps alone don't show whether spin–orbit coupling has inverted the bands.", "Beside the open 4f shell of trivalent Ce, Eu or Yb, the gap in r²SCAN usually opens at the 4f levels, and was 4 to 8 times too narrow in our tests on five oxides.", "With spin–orbit coupling a gap in r²SCAN is usually too narrow, unless the bands are inverted, so it needn't be nearer the real one than the gap without.", "r²SCAN can choose the wrong magnetic order, or give one to a crystal that really has none."], "caution": "The crystal's structure or ground state is in some doubt; see the notes after the results.", "structure": {"cell": {"a": 3.494, "b": 5.466, "c": 6.932, "alpha": 89.9, "beta": 77.01, "gamma": 88.86}, "sites": [["Ag", "1a", 0, 0, 0], ["Yb", "1b", 0, 0, 0.5], ["Yb", "2i", 0.3836, 0.5316, 0.765], ["O", "2i", 0.13, 0.2012, 0.2158], ["O", "2i", 0.1721, 0.6819, 0.1047], ["O", "2i", 0.4774, 0.256, 0.5307]], "relaxed_in": "r²SCAN", "starting_structure": "a guess, made by putting other elements into another crystal's structure, and relaxing or resizing it with learned potentials"}, "values": {"neel_temperature_K": null}, "ground_state": {"method": "r²SCAN", "program": "dft", "energy_above_hull_meV_per_atom": 0, "magnetic_order": "antiferromagnetic", "kind_of_order_is_decided_in_this_method": false}, "notes_on_the_results": {"notes": ["Because of the f moments of Yb, none of the figures below is given as a value.", "They are fitted to E = −Σ J e·e over pairs of unit vectors, so a positive J favours parallel spins. There are 16 couplings, out to 6.3 Å, which take in those of longer bonds. Of the couplings, 4 are too small to tell from none, and taken as none. The fit has no separate term for 5 bonds within that reach, the shortest at 5.03 Å, so their couplings are either missing or taken in by others. The model lacks a coupling between spins two steps apart along a row of neighbours, at 7.0 Å, which no order in a merely doubled cell can show. The fit misses the energies by 0.08 meV per spin, where those energies span 2.6 meV per spin. So large a misfit could hide weak couplings that matter, so the results are rough. The spins are Yb1 1.0 and Yb2 1.0 μB, by the orders' net moments. Spin–orbit coupling is left out, and the functional describes the f moments of Yb badly, so what follows may be far from the truth.", "The chief couplings in meV, each with the first atom's number of such neighbours and how their spins lie: Yb1–Yb1 +0.31 (2 at 3.49 Å, parallel); Yb2–Yb2 +0.14 (2 at 3.49 Å, parallel), −0.74 (1 at 3.55 Å, opposed), +0.58 (1 at 3.60 Å, opposed), −0.69 (1 at 3.75 Å, opposed), +0.29 (1 at 6.24 Å, parallel); Yb1–Yb2 +0.52 (2 at 3.56 Å, parallel), +0.07 (2 at 3.60 Å, parallel), −0.20 (2 at 3.80 Å, opposed), −0.26 (2 at 3.86 Å, opposed), +0.12 (2 at 5.58 Å, parallel), +0.09 (2 at 5.76 Å, opposed).", "All of one atom's couplings add up to: Yb1 +2.77, Yb2 +2.50 meV. In such a sum each counts as positive where it favours this order. In the model, parallel spins lie 1.1 meV per spin above this order, with the structure held.", "Cooled in UppASD, the model ends in a spiral or canted state, 0.01 meV per spin below this order. That gain is 0.5% of the cooled state's energy. In that state the Yb1–Yb2 pairs at 3.56 Å that are parallel in this order have a mean cosine of +0.89, and the Yb2–Yb2 pairs at 3.60 Å that are opposed in this order have a mean cosine of −0.47. The gain is under twice what the fit misses its own energies by, so it doesn't show which state is really lower.", "In a classical Monte Carlo (UppASD) the cooled state orders at 6.0 K, against 10 K in mean field. That state isn't the collinear order that was calculated, but is nearly level with it and has no net moment either. The Curie–Weiss temperature is +1.9 K for these classical spins.", "The remaining notes are on the crystal's structure and ground state.", "The magnetic order is undecided, since the lowest states are too close to rank with confidence.", "The gap depends on the order: in r²SCAN and on the same k-points, another state, with a net moment of 1.0 μB per formula unit, has a gap that is 0.06 eV narrower."]}, "run_times": {"this_property": ["r²SCAN single point, 27 runs (spin-polarised): from 12 s (20 atoms, 80 k-points) to 61 s (20 atoms, 96 k-points) on 16 vCPUs, summing to 16 min.", "UppASD, classical Heisenberg Monte Carlo temperature scan with the model's ground state (6 spins and 38 couplings per cell, supercells of some thousands of spins): 24 s on 16 vCPUs (Intel Xeon).", "Together these used 4.4 vCPU-hours."]}}